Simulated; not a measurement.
{"formula": "BaLaNi2Ge4", "space_group": "Amm2", "property": "plasma frequency and Fermi velocity", "method": {"name": "r²SCAN", "program": "The DFT code and BoltzTraP2 26.3.1", "known_error": "In our tests on 28 metals, its plasma frequencies missed the measured ones by 13% in the median and were mostly too high, most of all in the magnets Fe and FeSn, at 1.7 and 2.6 times the measured."}, "notes": ["BoltzTraP2 interpolated the bands from 572 irreducible k-points. The sums over the Fermi surface are at 300 K, without spin–orbit coupling. The plasma frequency is Drude's, unscreened. All electrons are taken to have one mean free path λ, which isn't calculated. Correlations that make electrons heavier are left out."], "values": {"plasma_frequency_eV": 4.16, "rms_fermi_velocity_1e5_m_per_s": 5.37, "resistivity_times_mean_free_path_1e-16_ohm_m2": 15.8, "lowest_plasma_frequency_eV": 2.86, "highest_plasma_frequency_eV": 4.97, "resistivity_times_mean_free_path_along_best_axis_1e-16_ohm_m2": 10.9, "resistivity_times_mean_free_path_along_worst_axis_1e-16_ohm_m2": 34.1}, "structure": {"cell": {"a": 4.261, "b": 4.439, "c": 17.312}, "sites": [["Ba", "2a", 0, 0, 0], ["La", "2b", 0.5, 0, 0.2184], ["Ni", "2a", 0, 0, 0.7887], ["Ni", "2b", 0.5, 0, 0.4201], ["Ge", "2a", 0, 0, 0.3553], ["Ge", "2a", 0, 0, 0.6538], ["Ge", "2b", 0.5, 0, 0.5682], ["Ge", "2b", 0.5, 0, 0.8536]], "relaxed_in": "r²SCAN", "starting_structure": "a calculated one from the Open Quantum Materials Database"}, "ground_state": {"method": "r²SCAN", "program": "dft", "energy_above_hull_meV_per_atom": 55, "magnetic_order": "none"}, "notes_on_the_results": {"notes": ["The plasma frequency is 4.97 eV along a, 4.36 along b and 2.86 along c, with a root mean square of 4.16. On their own k-mesh, these sums have 0.47 states per eV and atom at the Fermi level.", "The resistivity times λ is 10.9 × 10⁻¹⁶ Ω m² along a, 14.4 along b and 34.1 along c, with a harmonic mean of 15.8."]}, "run_times": {"this_property": ["r²SCAN single point with band energies (8 atoms, 270 k-points, bands at 88 k-points): 30 s on 4 vCPUs (AMD EPYC).", "r²SCAN single point with band energies, 4 runs (8 atoms, 270 k-points): from 10 s (bands at 216 k-points) to 27 s (bands at 572 k-points) on 16 vCPUs (AMD EPYC), summing to 81 s.", "BoltzTraP2, band interpolation and Boltzmann transport, 3 runs (8 atoms, 5 bands): from 4 s (88 irreducible k-points) to 5 s (572 irreducible k-points) on 4 vCPUs (AMD EPYC), summing to 14 s.", "Together these used 25 vCPU-minutes."]}}